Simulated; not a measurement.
{"material": "amorphous Al₇₂La₂₈ oxide", "family": "amorphous high-κ oxides", "design": {"base": "Al", "second": "La", "second_percent": 28, "third": null, "third_percent": 0, "fourth": null, "fourth_percent": 0, "nitrogen": 0}, "nominal_atomic_percent": {"Al": 28.8, "La": 11.2, "O": 60.0}, "method": "One cell of this glass, which learned potentials quenched from the melt and DFT then relaxed. One cell's values scatter about the glass's. Springs kept the hot anions from pairing. So fast a quench leaves more disorder than a real glass has, and the composition may really crystallise or unmix. VASP then calculated the cells in r²SCAN+rVV10 at one k-point, without spin. A cell counts as relaxed if no force is over 0.15 eV/Å. A learned potential proposes how the ions follow a strain or a field, and directions in which it slides are pinned. That can leave one cell's modulus a fifth too high. The moduli are Voigt's averages, an upper bound. Neighbours are counted within 1.32 times the cation's usual distance to its three nearest anions, and their means are over the cations. The mean bond length averages each kind of bond's median. The formation energy is from the elements' crystals and molecules, whose runs had their own cutoff and k-meshes, with no correction. The electrons' responses are plain r²SCAN's. The spectrum is of independent electrons on a finer mesh, with the empty bands raised by HSE06's shift. Tauc's line is fitted where α is 30,000 to 200,000 per cm, and no gap is given where it ends well below the cells' lowest transitions. The index is at 633 nm, from ε∞ in a finite field, with that spectrum's dispersion.", "check_against_measurements": {"summary": "Against measurements on dense films and bulk glasses of oxides and oxynitrides, this method's mean error, and its root-mean-square error in a change, were: density 1% low and 5% (45 cases); Young's modulus 18% low and 21% (29 cases); index 1% high and 3% (34 cases); dielectric constant κ 3% low and 37% (76 cases); Tauc gap 13% low and 23% (31 cases, and 1 with no value). Over amorphous materials of all sorts, they were 1% high and 2% for 50 bond lengths, and 1% high and 13% for 53 coordination numbers. No formation energy or thermal conductivity was compared.", "properties": {"density": {"bar": "met", "least_change_taken_as_resolved": "12%"}, "Young's modulus": {"bar": "missed, with an error in a change of 21% (23% among films), against a bar of 11% and 64% for predicting no change", "least_change_taken_as_resolved": "26%"}, "refractive index": {"bar": "missed, with an error in a change of 4.1% among films, against a bar of 3.5% and 19% for predicting no change", "least_change_taken_as_resolved": "7%"}, "dielectric constant κ": {"bar": "missed, with an error in a change of 37% (45% among films), against a bar of 15% and 90% for predicting no change", "least_change_taken_as_resolved": "57%"}, "Tauc gap": {"bar": "missed, with an error in a change of 23%, against a bar of 9% and 39% for predicting no change", "least_change_taken_as_resolved": "26%"}, "mean bond length": {"bar": "missed, with an error in a change of 2.7% among films, against a bar of 2% and 22% for predicting no change", "least_change_taken_as_resolved": "4%"}, "mean coordination number": {"bar": "missed, with an error in a change of 13% (15% among films), against a bar of 10% and 69% for predicting no change", "least_change_taken_as_resolved": "17%"}}}, "atoms_in_the_cell": {"Al": 29, "La": 11, "O": 60}, "density_g_per_cm3": 4.403, "youngs_modulus_gpa": 135.97, "mean_coordination": 5.45, "mean_bond_length_angstrom": 2.094, "formation_energy_ev_per_atom": -3.409, "static_dielectric_constant": 13.466, "refractive_index": 1.815, "tauc_gap_ev": 6.086, "bulk_modulus_gpa": 103.292, "shear_modulus_gpa": 53.088, "electronic_dielectric_constant": 3.233, "hse06_gap_between_levels_at_gamma_ev": 5.327, "failures": [], "structure_from_the_learned_potential": {"cubic_cell_side_angstrom": 10.725, "positions_angstrom": {"Al": [[7.3, 10.202, 1.247], [1.102, 3.765, 0.571], [9.481, 0.781, 7.226], [4.421, 1.942, 6.816], [1.815, 9.826, 2.485], [6.978, 4.903, 4.58], [10.514, 3.07, 8.928], [2.484, 4.324, 7.173], [10.091, 0.206, 2.476], [1.893, 6.752, 5.054], [1.771, 1.556, 7.351], [3.742, 0.0, 9.231], [5.827, 7.252, 0.403], [9.123, 2.76, 1.973], [4.434, 3.367, 4.56], [7.499, 3.49, 7.462], [5.011, 9.347, 2.359], [6.685, 6.611, 8.174], [1.313, 6.053, 9.569], [8.006, 8.841, 6.623], [9.357, 0.51, 10.262], [3.019, 8.648, 0.156], [0.968, 6.914, 1.795], [3.817, 7.077, 8.9], [1.31, 0.564, 10.603], [10.37, 8.543, 4.669], [9.872, 5.396, 3.201], [4.741, 6.226, 5.894], [6.84, 4.189, 1.993]], "La": [[0.526, 9.013, 8.153], [6.625, 0.338, 8.407], [3.825, 5.301, 1.924], [4.834, 3.782, 9.542], [7.434, 0.94, 4.324], [0.966, 2.637, 4.329], [4.315, 9.643, 5.517], [7.609, 7.67, 3.293], [9.882, 5.517, 6.521], [8.776, 5.669, 10.249], [4.057, 1.66, 1.566]], "O": [[2.037, 0.414, 8.744], [4.575, 6.229, 10.258], [5.852, 0.207, 1.958], [9.092, 3.961, 8.245], [5.975, 2.541, 7.73], [5.219, 1.892, 5.175], [1.703, 6.438, 3.324], [1.718, 5.82, 0.642], [8.976, 9.857, 7.729], [8.073, 5.194, 3.237], [9.774, 6.917, 4.289], [8.263, 3.922, 0.826], [1.638, 8.479, 1.369], [5.407, 3.535, 1.095], [2.895, 10.453, 0.213], [8.015, 7.18, 7.158], [3.315, 2.874, 7.905], [0.898, 8.072, 5.822], [1.111, 0.583, 1.795], [2.723, 5.512, 8.507], [1.578, 5.336, 6.034], [10.321, 4.349, 4.554], [5.011, 6.87, 7.547], [0.748, 2.223, 10.316], [2.193, 7.703, 9.551], [6.229, 6.43, 5.01], [6.778, 4.886, 8.51], [5.639, 4.252, 3.636], [8.536, 10.002, 2.486], [6.597, 8.603, 1.344], [0.377, 0.587, 6.684], [3.15, 3.251, 3.39], [4.228, 8.936, 9.372], [6.447, 9.61, 6.565], [4.257, 8.052, 1.315], [9.472, 1.532, 8.846], [9.78, 1.529, 3.602], [7.002, 7.286, 9.76], [7.547, 2.653, 2.84], [5.816, 9.107, 3.911], [8.122, 1.602, 6.55], [6.306, 5.985, 1.58], [4.387, 0.282, 7.514], [7.769, 10.541, 10.356], [2.847, 3.508, 0.626], [10.724, 10.153, 10.203], [7.75, 4.274, 5.942], [9.989, 6.488, 1.724], [4.107, 4.526, 5.946], [0.291, 4.542, 9.88], [0.896, 3.168, 7.475], [2.746, 1.631, 5.859], [9.4, 1.261, 1.096], [10.615, 6.792, 8.72], [8.813, 9.214, 5.119], [0.348, 9.62, 3.47], [4.812, 1.228, 9.965], [3.439, 10.061, 3.085], [10.708, 3.744, 2.029], [3.533, 7.336, 5.299]]}}, "structure_relaxed_by_dft": {"cubic_cell_side_angstrom": 10.724, "positions_angstrom": {"Al": [[7.308, 10.204, 1.251], [1.102, 3.777, 0.574], [9.48, 0.793, 7.228], [4.42, 1.944, 6.809], [1.825, 9.824, 2.49], [6.975, 4.896, 4.576], [10.515, 3.072, 8.934], [2.474, 4.321, 7.176], [10.103, 0.206, 2.466], [1.886, 6.76, 5.065], [1.771, 1.564, 7.344], [3.728, 10.72, 9.224], [5.828, 7.254, 0.406], [9.124, 2.752, 1.992], [4.435, 3.359, 4.553], [7.497, 3.475, 7.457], [5.021, 9.349, 2.364], [6.685, 6.611, 8.167], [1.317, 6.047, 9.572], [8.006, 8.844, 6.619], [9.352, 0.513, 10.264], [3.02, 8.645, 0.154], [0.967, 6.921, 1.8], [3.818, 7.069, 8.902], [1.308, 0.568, 10.599], [10.366, 8.546, 4.668], [9.881, 5.383, 3.197], [4.738, 6.214, 5.899], [6.846, 4.191, 1.987]], "La": [[0.485, 8.991, 8.183], [6.61, 0.34, 8.415], [3.826, 5.286, 1.912], [4.811, 3.783, 9.533], [7.458, 0.943, 4.339], [0.984, 2.631, 4.318], [4.337, 9.627, 5.513], [7.613, 7.652, 3.28], [9.873, 5.484, 6.521], [8.774, 5.675, 10.25], [4.073, 1.66, 1.551]], "O": [[2.025, 0.409, 8.731], [4.571, 6.229, 10.271], [5.858, 0.211, 1.96], [9.082, 3.953, 8.257], [5.962, 2.543, 7.733], [5.238, 1.894, 5.173], [1.701, 6.452, 3.334], [1.709, 5.817, 0.648], [8.968, 9.867, 7.73], [8.079, 5.178, 3.237], [9.775, 6.914, 4.288], [8.27, 3.918, 0.825], [1.644, 8.481, 1.367], [5.41, 3.548, 1.082], [2.89, 10.453, 0.204], [8.022, 7.183, 7.157], [3.302, 2.861, 7.905], [0.884, 8.077, 5.837], [1.122, 0.584, 1.798], [2.731, 5.498, 8.518], [1.578, 5.347, 6.045], [10.326, 4.339, 4.554], [5.008, 6.858, 7.55], [0.758, 2.228, 10.317], [2.191, 7.696, 9.553], [6.223, 6.425, 5.012], [6.772, 4.885, 8.499], [5.63, 4.258, 3.628], [8.554, 9.994, 2.475], [6.595, 8.609, 1.343], [0.369, 0.626, 6.659], [3.159, 3.239, 3.37], [4.224, 8.934, 9.364], [6.447, 9.611, 6.575], [4.263, 8.063, 1.314], [9.483, 1.532, 8.85], [9.779, 1.539, 3.582], [6.989, 7.286, 9.757], [7.532, 2.646, 2.839], [5.84, 9.122, 3.913], [8.103, 1.619, 6.584], [6.32, 5.994, 1.587], [4.365, 0.28, 7.508], [7.766, 10.543, 10.353], [2.853, 3.517, 0.611], [10.717, 10.152, 10.219], [7.746, 4.26, 5.935], [9.987, 6.488, 1.72], [4.099, 4.514, 5.944], [0.291, 4.544, 9.879], [0.896, 3.185, 7.48], [2.752, 1.667, 5.846], [9.406, 1.265, 1.094], [10.619, 6.782, 8.719], [8.811, 9.222, 5.115], [0.355, 9.623, 3.473], [4.805, 1.224, 9.957], [3.454, 10.056, 3.086], [10.703, 3.759, 2.031], [3.529, 7.336, 5.318]]}}, "run_times": ["melt and quench on the learned potential PET-MAD-S 1.6 (with VASP's single points, to correct its pressure), 6 runs (100 atoms): 5,888 to 8,168 s each on 4 vCPUs (AMD EPYC).", "r²SCAN+rVV10 relaxation in VASP, 6 runs (100 atoms): 204 to 1,086 s each on 16 vCPUs (AMD EPYC, Intel Xeon).", "r²SCAN response to a field in VASP, 4 runs (100 atoms): 773 to 2,536 s each on 16 vCPUs (AMD EPYC, Intel Xeon).", "r²SCAN+rVV10 force constants in VASP, 4 runs (100 atoms): 565 to 877 s each on 16 vCPUs (AMD EPYC, Intel Xeon).", "r²SCAN+rVV10 elastic constants in VASP, 5 runs (100 atoms): 824 to 1,664 s each on 16 vCPUs (AMD EPYC, Intel Xeon).", "HSE06 levels in VASP, 4 runs (100 atoms): 217 to 253 s each on 16 vCPUs (AMD EPYC, Intel Xeon).", "r²SCAN optical spectrum in VASP, 4 runs (100 atoms): 482 to 874 s each on 16 vCPUs (AMD EPYC, Intel Xeon).", "r²SCAN+rVV10 elastic constants in VASP, with no result: 1,528 s on 16 vCPUs (AMD EPYC)."]}